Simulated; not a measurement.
{"formula": "BaFeNiAs2", "space_group": "I-4m2", "property": "surface energy and work function", "of": {"face": "(1 0 3)", "terminations": ["Fe, with As at 0.59 Å beneath it as cut", "Ni, with As at 0.59 Å beneath it as cut"]}, "method": {"name": "r²SCAN on a slab", "program": "dft", "known_error": "In our r²SCAN tests on four faces of Fe and Ni, work functions were 0.25 to 1.0 eV too low, and Fe's mean surface energy matched measurement; other magnets' are untested."}, "notes": ["The slab was started in the crystal's magnetic order, and no other was tried at the face.", "The surface stress is rough: in our test on one face of a metal, it went from 0.8 to 1.9 N/m with the mesh and the thickness.", "The moments are sizes, for each element's outermost atoms, however deep those lie. Each is within a sphere whose radius is about 0.4 of its atom's shortest bond, so a change in that bond at the face changes the value by that alone.", "The slab's two sides differ, so its energy and stress are their means, and any pair of numbers is in the order of the terminations.", "The slab is bare and stoichiometric. A learned potential (PET-OMat) chose its cut and starting positions, from which r²SCAN relaxed it, with its middle held. A reconstruction may have been missed, and no other thickness was tried.", "The remaining notes are on the crystal's structure and ground state.", "r²SCAN can give a metal moments that are too large, or that the real one lacks, and can choose the wrong order."], "values": {"mean_surface_energy_J_per_m2": 0.69, "work_function_eV": [3.59, 3.74], "mean_tensile_surface_stress_averaged_over_directions_N_per_m": 0.3, "outer_atoms_move_out_from_slab_middle_A": [{"Fe": -0.4}, {"Ni": -0.68}], "moment_within_spheres_of_topmost_atoms_μB": [{"Fe": 2.8}, {"Fe": 2.85}], "their_moment_within_spheres_in_the_crystal_μB": [{"Fe": 2.73}, {"Fe": 2.73}]}, "structure": {"cell": {"a": 4.053, "c": 12.54}, "sites": [["Ba", "2a", 0, 0, 0], ["Fe", "2c", 0, 0.5, 0.25], ["Ni", "2d", 0, 0.5, 0.75], ["As", "4e", 0, 0, 0.3486]], "relaxed_in": "r²SCAN", "starting_structure": "a calculated one from the Open Quantum Materials Database", "slab": {"atoms": 40, "thickness_A": 11.6, "surface_cell": {"a": 8.11, "b": 8.97, "gamma": 76.9}}}, "ground_state": {"method": "r²SCAN", "program": "dft", "energy_above_hull_meV_per_atom": 0, "magnetic_order": "antiferromagnetic"}, "notes_on_the_results": {"notes": ["The cut breaks 11.3 Ba–As (3.44 Å), 5.7 Fe–Ni (2.86 to 2.87 Å), 2.8 Fe–As (2.37 Å) and 2.8 Ni–As (2.37 Å) bonds per nm², for the two new faces together."]}, "run_times": {"this_property": ["The learned potential PET-OMat, first guess at the structure, which DFT may not use (10 atoms): 12 s on 4 vCPUs (AMD EPYC).", "The learned potential PET-OMat, screening and relaxations of candidate slabs, 3 runs (at most 96 atoms): from 85 s (1 face) to 3.2 min (12 faces) on 16 vCPUs (AMD EPYC), summing to 6.1 min.", "r²SCAN relaxation in a fixed cell, 4 runs (spin-polarised, cell with vacuum): from 83 s (20 atoms, 49 k-points, 5 steps) to 9.5 min (40 atoms, 25 k-points, 7 steps) on 16 vCPUs (Intel Xeon), summing to 22 min.", "r²SCAN single point, 7 runs (spin-polarised): from 2.2 min (10 atoms, 952 k-points) to 7.4 min (30 atoms, 56 k-points, cell with vacuum) on 16 vCPUs (Intel Xeon), summing to 29 min.", "Together these used 15 vCPU-hours.", "These runs were for 4 cuts of its faces together."]}}